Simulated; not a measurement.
{"formula": "Sr0.5Ca0.5WO4", "space_group": "I4_1/a", "property": "random alloy", "of": {"alloy": "Sr1-xCaxWO4", "x": 0.5}, "method": {"name": "r²SCAN on a special quasirandom cell of 120 atoms, at 0 K and without the entropy of mixing; the gap is HSE06's without spin–orbit coupling, self-consistent on one k-point, plus what a dense mesh adds in the end members, and with degenerate band edges averaged", "program": "The DFT code, and icet 4.0 for the arrangement", "known_error": "In our tests on 35 oxides of early transition metals to which it gave over 4 eV, HSE06's gap was always wider than the measured one, mostly an edge of absorption, by 1.0 eV on average; in 15 alloys, mostly of tetrahedral semiconductors, its bowing was 0.2 eV off on average."}, "notes": ["A point with no name holds a band edge of an end member, and in the alloy may lie on a valley's slope.", "The gap with spin–orbit coupling is HSE06's, less the 0.05 eV that the coupling takes from the end members' gaps in r²SCAN, in proportion.", "In our tests two codes' mixing energies differed by up to 1.3 meV per atom, which here would be 0.03 eV in the interaction parameter.", "The distances are means over each shared site's 8 nearest atoms.", "The formation energy is relative to fcc Ca, fcc Sr (ferromagnetic in r²SCAN, unlike the real metal; the moments lower that metal by about 8 meV per Sr atom), bcc W and O₂ molecules.", "Coordinates of k are in the reciprocal axes of the conventional cell."], "structure": {"origin_choice": 2, "cell": {"a": 5.338, "c": 11.646}, "sites": [[{"Sr": 0.5, "Ca": 0.5}, "4a", 0, 0.25, 0.125], ["W", "4b", 0, 0.25, 0.625], ["O", "16f", 0.1472, 0.012, 0.7092]], "relaxed_in": "r²SCAN", "starting_structure": "one between the relaxed SrWO4 and CaWO4, both begun in the structure of SrWO4, which is a calculated one from the Materials Project"}, "values": {"band_gap_eV": 5.88, "band_gap_with_spin_orbit_eV": 5.83, "gap_type": "direct", "valence_top_at": "Γ", "conduction_bottom_at": "Γ", "gaps_to_the_conduction_edge_at_other_points_eV": {"near k = (0.36, 0.54, 0)": 6.13}, "bowing_at_this_x_eV": 0.03, "end_members_gaps_in_this_structure_eV": {"SrWO4": 6.07, "CaWO4": 5.71}, "mixing_energy_meV_per_atom": 6.3, "interaction_parameter_eV_per_shared_site": 0.152, "formation_energy_eV_per_atom": -2.876, "density_g_per_cm3": 6.24, "volume_Å3_per_atom": 13.83, "volume_above_vegards_law_percent": 0.1, "mean_nearest_neighbour_distances_Å": {"Sr–O": 2.57, "Ca–O": 2.49}}, "ground_state": {"method": "r²SCAN", "program": "dft", "energy_above_hull_meV_per_atom": 6}, "notes_on_the_results": {"notes": ["The structure is the supercell's average, in SrWO4's symmetry, and the atoms lie up to 0.11 Å from its sites. A learned potential took the relaxation's first steps, and DFT finished it."]}, "run_times": {"this_property": ["r²SCAN single point, 4 runs (12 atoms): from 3 s (32 k-points) to 10 s (80 k-points) on 4 vCPUs (AMD EPYC), summing to 24 s.", "r²SCAN relaxation (12 atoms, 75 k-points, 5 steps): 6 s on 4 vCPUs (AMD EPYC).", "r²SCAN single point with band energies, 3 runs (12 atoms): from 6 s (75 k-points, bands at 3 k-points) to 12 s (75 k-points, bands at 49 k-points) on 4 vCPUs (AMD EPYC), summing to 24 s.", "r²SCAN+SOC single point with band energies, 2 runs (12 atoms): 7 s (32 k-points, bands at 6 k-points) and 12 s (10 k-points, bands at 2 k-points) on 4 vCPUs (AMD EPYC).", "The learned potential PET-MAD, first guess at the structure, which DFT may not use (12 atoms): 14 s on 4 vCPUs (AMD EPYC).", "r²SCAN single point, 3 runs (12 atoms): from 11 s (80 k-points) to 13 s (245 k-points) on 4 vCPUs (Intel Xeon), summing to 36 s.", "r²SCAN relaxation (12 atoms, 75 k-points, 5 steps): 15 s on 4 vCPUs (Intel Xeon).", "r²SCAN relaxation (120 atoms, 2×2×2 k-mesh, 4 steps): 2.9 min on 16 vCPUs (Intel Xeon).", "r²SCAN single point with band energies, 3 runs (12 atoms): from 6 s (10 k-points, bands at 2 k-points) to 16 s (75 k-points, bands at 80 k-points) on 4 vCPUs (Intel Xeon), summing to 29 s.", "r²SCAN single point with band energies (120 atoms, 1 k-point, bands at 5 k-points): 35 s on 16 vCPUs (AMD EPYC).", "The learned potential PET-MAD, relaxations of the shaken end members, with the choice of their supercell (120 atoms): 68 s on 4 vCPUs (AMD EPYC).", "HSE06 single point with band energies, 2 runs (12 atoms, bands at 2 k-points): 13 s (32 k-points) and 23 s (10 k-points) on 16 vCPUs (AMD EPYC).", "HSE06 single point with band energies, 2 runs (12 atoms, bands at 2 k-points): 12 s (32 k-points) and 16 s (10 k-points) on 16 vCPUs.", "icet and the learned potential PET-MAD, search for a special quasirandom structure, and its relaxation to start DFT from (120 atoms): 60 s on 4 vCPUs (AMD EPYC).", "r²SCAN+SOC single point with band energies (12 atoms, 10 k-points, bands at 2 k-points): 12 s on 4 vCPUs (Intel Xeon).", "HSE06 single point with unfolded bands (120 atoms, 1 k-point, bands at 2 k-points): 17 min on 16 vCPUs (AMD EPYC).", "Together these used 6.0 vCPU-hours.", "Of these, the runs added for a random alloy's supercell (methods run: r²SCAN, a learned potential, HSE06, r²SCAN+SOC) used 6.0 vCPU-hours.", "A calculation may also rest on runs that weren't added for it.", "Its runs, timed or not, include those on its pure end members."]}}